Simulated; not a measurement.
{"formula": "ZnSnSbP", "space_group": "Cc", "property": "phonon spectrum", "method": {"name": "harmonic phonons by finite displacements in r²SCAN+rVV10", "program": "The DFT code for the forces and phonopy 4.13 for the dynamical matrices, with our own scripts for the force constants, their interpolation and the sums", "known_error": "In our tests of r²SCAN on insulators without moments, the highest optical frequency at Γ, without any longitudinal shift, was typically 1.3% from the measured one (91 crystals) and the entropy at 298 K 1.2% (62), with nine in ten within about 6 and 4%, but one soft polar mode was 30% too low. Those tests had phonopy's usual interpolation, and not this one, which hasn't been tested against measurement. It's least sure for the softest sound waves, which it can make too stiff or too soft, and so for the displacements, above all in layers, chains or molecules."}, "notes": ["The force constants are from frozen waves at 6 distinct wavevectors, on a superlattice that is at least 11 Å across.", "The LO–TO splitting is from Born charges and ε∞ found by perturbation theory with r²SCAN.", "The optical frequencies at Γ are without the shift of the longitudinal modes.", "The sums over the modes are given whether or not the crystal survives to each temperature, and leave out anharmonicity and thermal expansion.", "An instability between the calculated wavevectors could be missed, as could a weak one to a uniform strain.", "The Debye temperature is that of a Debye spectrum with the same mean frequency, and can lie far from the usual one, which rests on the sound waves.", "Wavevectors q are in the reciprocal axes of the conventional cell. After ≡ comes the shortest equivalent one.", "The values leave out spin–orbit coupling.", "The remaining notes are on the crystal's structure and ground state.", "Without spin–orbit coupling, a narrow gap in r²SCAN+rVV10 of a compound of Sb, Te, Hg or Tl can be too wide as well as too narrow."], "structure": {"cell": {"a": 8.429, "b": 8.431, "c": 7.268, "beta": 125.34}, "sites": [["Zn", "4a", 0, 0.1494, 0], ["Sn", "4a", 0.0378, 0.3886, 0.5008], ["Sb", "4a", 0.1316, 0.1097, 0.7513], ["P", "4a", 0.1564, 0.3652, 0.2499]], "relaxed_in": "r²SCAN+rVV10", "starting_structure": "a calculated one from the Open Quantum Materials Database"}, "values": {"has_imaginary_modes": false, "highest_frequency_cm-1": 343, "optical_frequencies_at_gamma_cm-1": [60, 60, 85, 86, 90, 92, 160, 160, 172, 172, 178, 190, 190, 192, 193, 299, 300, 320, 322, 330, 331], "highest_longitudinal_frequency_at_gamma_cm-1": 343, "frequencies_at_zone_boundary_cm-1": {"q = (1, 0, 0) ≡ (0, 1, 0)": [46, 47, 49, 49, 59, 62, 84, 89, 132, 142, 164, 167, 182, 185, 186, 190, 191, 197, 304, 310, 315, 317, 332, 335], "q = (1, 0, 1/2)": [46, 46, 48, 48, 61, 61, 87, 87, 137, 137, 165, 165, 184, 184, 188, 188, 193, 193, 307, 307, 317, 317, 333, 333], "q = (0, 0, 1/2)": [51, 51, 54, 54, 60, 60, 74, 74, 118, 118, 174, 174, 182, 182, 192, 192, 195, 195, 311, 311, 318, 318, 332, 332], "q = (1/2, 1/2, 1/2)": [52, 59, 64, 69, 72, 74, 91, 96, 106, 131, 147, 158, 176, 181, 185, 188, 191, 200, 305, 310, 320, 323, 332, 334], "q = (1/2, 1/2, 0)": [54, 57, 65, 68, 71, 76, 89, 95, 119, 126, 148, 155, 177, 179, 188, 189, 191, 195, 304, 311, 323, 327, 328, 332]}, "dispersion_cm-1": {"(ζ, 0, 0)": {"ζ = 0": [0, 0, 0, 60, 60, 85, 86, 90, 92, 160, 160, 172, 173, 178, 190, 191, 193, 194, 299, 303, 320, 323, 330, 342], "ζ = 1/4*": [26, 27, 51, 60, 66, 79, 80, 90, 92, 157, 161, 169, 176, 176, 189, 190, 193, 193, 302, 304, 321, 323, 329, 339], "ζ = 1/2*": [42, 44, 57, 61, 63, 80, 85, 90, 112, 151, 154, 157, 178, 182, 187, 190, 194, 194, 305, 307, 321, 324, 330, 334], "ζ = 3/4*": [48, 48, 53, 57, 62, 70, 80, 83, 140, 147, 150, 160, 179, 183, 187, 191, 192, 196, 305, 310, 318, 320, 332, 333], "ζ = 1": [46, 47, 49, 49, 59, 62, 84, 89, 132, 142, 164, 167, 182, 185, 186, 190, 191, 197, 304, 310, 315, 317, 332, 335]}, "(0, ζ, 0)": {"ζ = 0": [0, 0, 0, 60, 60, 85, 86, 90, 92, 160, 161, 172, 173, 179, 190, 190, 192, 195, 300, 305, 321, 322, 331, 337], "ζ = 1/4*": [20, 26, 42, 60, 66, 79, 81, 91, 96, 156, 157, 174, 175, 178, 186, 190, 192, 195, 301, 307, 320, 322, 332, 337], "ζ = 1/2*": [37, 49, 59, 61, 69, 76, 81, 91, 96, 154, 157, 168, 176, 180, 185, 189, 192, 196, 302, 310, 318, 322, 332, 335], "ζ = 3/4*": [47, 52, 53, 60, 61, 65, 76, 95, 114, 154, 160, 164, 179, 182, 187, 190, 190, 196, 302, 311, 315, 320, 332, 335], "ζ = 1": [46, 47, 49, 49, 59, 62, 84, 89, 132, 142, 164, 167, 182, 185, 186, 190, 191, 197, 304, 310, 315, 317, 332, 335]}, "(0, 0, ζ)": {"ζ = 0": [0, 0, 0, 60, 60, 85, 86, 90, 93, 160, 160, 172, 172, 178, 190, 192, 193, 194, 299, 300, 320, 328, 330, 340], "ζ = 1/8*": [18, 18, 29, 60, 60, 81, 83, 88, 90, 163, 164, 172, 174, 174, 191, 191, 194, 194, 300, 301, 321, 327, 330, 339], "ζ = 1/4*": [34, 34, 55, 59, 59, 72, 77, 83, 85, 158, 169, 170, 176, 178, 190, 191, 194, 196, 304, 304, 321, 325, 329, 337], "ζ = 3/8*": [46, 46, 56, 57, 62, 63, 75, 77, 95, 140, 173, 173, 179, 183, 190, 191, 193, 197, 308, 308, 320, 321, 330, 335], "ζ = 1/2": [51, 51, 54, 54, 60, 60, 74, 74, 118, 118, 174, 174, 182, 182, 192, 192, 195, 195, 311, 311, 318, 318, 332, 332]}}, "density_of_states": {"bin_width_cm-1": 20, "percent_of_modes": [0, 1, 12, 13, 8, 2, 2, 8, 8, 21, 0, 0, 0, 0, 0, 12, 13, 0]}, "mean_frequency_cm-1": 173, "mean_frequency_by_element_cm-1": {"Zn": 146, "Sn": 132, "Sb": 126, "P": 286}, "debye_temperature_of_the_mean_frequency_K": 331, "widest_gap_cm-1": 99, "branch_groups": [{"branches": 18, "range_cm-1": [0, 200], "kinetic_energy_percent": {"Sb": 33, "Sn": 31, "Zn": 31}}, {"branches": 6, "range_cm-1": [299, 343], "kinetic_energy_percent": {"P": 85}}], "zero_point_energy_meV_per_atom": 32.1, "vibrational_free_energy_meV_per_atom": {"50 K": 31, "100 K": 26, "200 K": 5, "298 K": -26, "600 K": -165, "1000 K": -409}, "vibrational_entropy_J_per_K_mol_atoms": {"50 K": 5.1, "100 K": 13.3, "200 K": 26.3, "298 K": 35.2, "600 K": 52.0, "1000 K": 64.6}, "isochoric_heat_capacity_J_per_K_mol_atoms": {"50 K": 8.3, "100 K": 15.5, "200 K": 21.4, "298 K": 23.2, "600 K": 24.5, "1000 K": 24.8}, "isochoric_specific_heat_at_298_K_J_per_g_K": 0.275, "mean_on_site_force_constant_N_per_m": {"Zn": 101, "Sn": 161, "Sb": 141, "P": 162}, "rms_displacement_along_one_axis_at_298_K_Å": {"Zn": 0.111, "Sn": 0.098, "Sb": 0.099, "P": 0.095}, "rms_displacement_along_one_axis_at_0_K_Å": {"Zn": 0.048, "Sn": 0.039, "Sb": 0.039, "P": 0.05}, "rms_displacement_by_axis_at_298_K_Å": {"Zn": {"a": 0.112, "b": 0.113, "c": 0.113}, "Sn": {"a": 0.099, "b": 0.099, "c": 0.096}, "Sb": {"a": 0.097, "b": 0.097, "c": 0.1}, "P": {"a": 0.096, "b": 0.097, "c": 0.095}}}, "ground_state": {"method": "r²SCAN+rVV10", "program": "dft", "energy_above_hull_meV_per_atom": 24, "magnetic_order": "none"}, "notes_on_the_results": {"notes": ["For the interpolation, each force constant, apart from the dipoles' part, which is summed by Ewald's method, is shared among its pair's periodic images, with weights that fall as the seventh power of their distance, and the shares are then adjusted to meet Born and Huang's conditions of rotational invariance and zero stress. That leaves the modes at the superlattice's own wavevectors as they were calculated.", "The zone's boundary is listed only where a wave doubles the cell. The softest mode there has 45% of its kinetic energy on Sb and 42% on Sn.", "The dispersion's lines are in the reciprocal axes of the conventional cell, and run from Γ up to the wave that doubles the primitive cell. A point with * is interpolated, which is least sure for the lowest branches, and can make a real mode imaginary, or an imaginary one real. At ζ = 0 the longitudinal modes have their shift for that direction."]}, "run_times": {"this_property": ["r²SCAN+rVV10 single point, 111 runs: from 10 s (8 atoms, 256 k-points) to 44 s (16 atoms, 128 k-points) on 16 vCPUs, summing to 48 min.", "r²SCAN DFPT permittivity and Born charges with their ground state (8 atoms, 200 k-points, further k-points of its own for the field's response): 2.3 min on 16 vCPUs (AMD EPYC).", "phonopy, phonon spectrum and thermal properties from given force constants (8 atoms): 2 s on 4 vCPUs (Intel Xeon).", "phonopy, phonon spectrum and thermal properties from given force constants (8 atoms): 11 s on 1 vCPU (Intel Xeon).", "phonopy, phonon density of states from given force constants (8 atoms): 4 s on 1 vCPU (Intel Xeon).", "phonopy, phonon dispersion from given force constants (8 atoms): 1 s on 1 vCPU (Intel Xeon).", "Together these used 14 vCPU-hours."]}}